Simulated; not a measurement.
{"formula": "LuTiO3", "space_group": "Pnma", "property": "surface energy and band edges", "of": {"face": "(0 1 0)", "terminations": ["O, with Ti at 0.48 Å beneath it as cut", "LuO, with O at 1.41 Å beneath it as cut"]}, "method": {"name": "r²SCAN+U (U = 1.4 eV on Ti) on a slab", "program": "dft"}, "notes": ["The cut breaks 20.2 Lu–O (2.22 to 2.70 Å) and 6.7 Ti–O (2.05 Å) bonds per nm², for the two new faces together.", "The slab's two sides differ, so its energy and stress are their means, and any pair of numbers is in the order of the terminations.", "With a U, the d or f electrons at a face may have several states, and no other was sought.", "The slab is bare and stoichiometric. A learned potential (PET-OMat) chose its cut.", "The remaining notes are on the crystal's structure and ground state.", "r²SCAN+U can choose the wrong magnetic order, or give one to a crystal that really has none.", "A U can give moments to a compound with one d electron that really has none, as it does the metal SrVO₃, and VO₂, whose ions really pair."], "caution": "Some of these results are doubtful; see the notes after them.", "structure": {"cell": {"a": 5.66, "b": 7.578, "c": 5.261}, "sites": [["Lu", "4c", 0.0759, 0.25, 0.4753], ["Ti", "4a", 0, 0, 0], ["O", "4c", 0.4475, 0.25, 0.6358], ["O", "8d", 0.1865, 0.5633, 0.6878]], "relaxed_in": "r²SCAN+U (U = 1.4 eV on Ti)", "starting_structure": "a calculated one from the Open Quantum Materials Database", "slab": {"atoms": 60, "thickness_A": 22.7, "surface_cell": {"a": 5.26, "b": 5.66, "gamma": 90.0}}}, "values": {"mean_surface_energy_J_per_m2": null, "ionisation_energy_eV": null, "electron_affinity_eV": null}, "ground_state": {"method": "r²SCAN+U", "program": "dft", "energy_above_hull_meV_per_atom": 0, "magnetic_order": "ferromagnetic"}, "notes_on_the_results": {"notes": ["Those differ slightly, which adds to the error of any difference between the runs, and can by itself fail a check.", "As cut, the slab has an electric field inside, from a polar cut or from charge that passes between its sides, and it wasn't relaxed. Another termination of this face needn't have one. Such a field tilts a slab's levels, and makes its energy depend on its thickness. So its figures are unreliable, and none is given as a value."], "on_the_method": {"known_error": "None applies, since it gives no value."}}, "run_times": {"this_property": ["The learned potential PET-OMat, first guess at the structure, which DFT may not use (20 atoms): 18 s on 4 vCPUs (Intel Xeon).", "The learned potential PET-OMat, screening and relaxations of candidate slabs, 5 runs: from 71 s (at most 96 atoms, 1 face) to 2.8 min (at most 96 atoms, 11 faces) on 16 vCPUs, summing to 9.1 min.", "r²SCAN+U relaxation in a fixed cell, 7 runs (spin-polarised): from 39 s (20 atoms, 60 k-points, 5 steps) to 5.5 min (80 atoms, 6 k-points, cell with vacuum, 10 steps) on 16 vCPUs (AMD EPYC), summing to 17 min.", "r²SCAN+U single point, 3 runs (20 atoms, spin-polarised): from 19 s (60 k-points) to 29 s (4×4×4 k-mesh) on 4 vCPUs (AMD EPYC), summing to 73 s.", "r²SCAN+U single point, 9 runs (spin-polarised): from 17 s (20 atoms, 140 k-points) to 16 min (60 atoms, 110 k-points, cell with vacuum) on 16 vCPUs (AMD EPYC), summing to 22 min.", "r²SCAN+U single point with band energies (60 atoms, 12 k-points, bands at 29 k-points, spin-polarised, cell with vacuum): 3.5 min on 16 vCPUs (AMD EPYC).", "r²SCAN+U single point with band energies (20 atoms, 32 k-points, bands at 1 k-point, spin-polarised): 18 s on 4 vCPUs (AMD EPYC).", "HSE06 single point with band energies (20 atoms, 32 k-points, bands at 2 k-points, spin-polarised): 89 s on 16 vCPUs (Intel Xeon).", "HSE06 single point (40 atoms, 6 k-points, spin-polarised, cell with vacuum): 60 min on 16 vCPUs (AMD EPYC).", "r²SCAN+U single point (60 atoms, 16 k-points, spin-polarised, cell with vacuum): 46 min on 16 vCPUs (AMD EPYC).", "Together these used 42 vCPU-hours.", "These runs were for 4 cuts of its faces together."]}}